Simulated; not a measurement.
{"formula": "Sr2Pt3Zn4", "space_group": "Cmce", "property": "plasma frequency and Fermi velocity", "method": {"name": "r²SCAN", "program": "The DFT code and BoltzTraP2 26.3.1", "known_error": "In our tests on 28 metals, its plasma frequencies missed the measured ones by 13% in the median and were mostly too high, most of all in the magnets Fe and FeSn, at 1.7 and 2.6 times the measured."}, "notes": ["BoltzTraP2 interpolated the bands from 1881 irreducible k-points. The sums over the Fermi surface are at 300 K, without spin–orbit coupling. The plasma frequency is Drude's, unscreened. All electrons are taken to have one mean free path λ, which isn't calculated. Correlations that make electrons heavier are left out."], "values": {"plasma_frequency_eV": 3.64, "rms_fermi_velocity_1e5_m_per_s": 5.32, "resistivity_times_mean_free_path_1e-16_ohm_m2": 21.5, "lowest_plasma_frequency_eV": 2.92, "highest_plasma_frequency_eV": 4.71, "resistivity_times_mean_free_path_along_best_axis_1e-16_ohm_m2": 14.0, "resistivity_times_mean_free_path_along_worst_axis_1e-16_ohm_m2": 31.6}, "structure": {"cell": {"a": 5.761, "b": 15.281, "c": 7.829}, "sites": [["Sr", "8f", 0, 0.1149, 0.4067], ["Pt", "4a", 0, 0, 0], ["Pt", "8e", 0.25, 0.2743, 0.25], ["Zn", "8e", 0.25, 0.4432, 0.25], ["Zn", "8f", 0, 0.1831, 0.013]], "relaxed_in": "r²SCAN", "starting_structure": "a calculated one from the Alexandria database"}, "ground_state": {"method": "r²SCAN", "program": "dft", "energy_above_hull_meV_per_atom": 69, "magnetic_order": "none"}, "notes_on_the_results": {"notes": ["The plasma frequency is 4.71 eV along c, 3.01 along b and 2.92 along a, with a root mean square of 3.64. On their own k-mesh, these sums have 0.34 states per eV and atom at the Fermi level.", "The resistivity times λ is 14.0 × 10⁻¹⁶ Ω m² along c, 27.3 along b and 31.6 along a, with a harmonic mean of 21.5."]}, "run_times": {"this_property": ["r²SCAN single point with band energies, 10 runs (18 atoms, 144 k-points): from 15 s (bands at 50 k-points) to 2.8 min (bands at 941 k-points) on 16 vCPUs (Intel Xeon), summing to 13 min.", "BoltzTraP2, band interpolation and Boltzmann transport, 5 runs (18 atoms): from 4 s (6 bands, 50 irreducible k-points) to 29 s (7 bands, 1,881 irreducible k-points) on 4 vCPUs (AMD EPYC), summing to 54 s.", "Together these used 3.5 vCPU-hours."]}}